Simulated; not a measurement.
{"formula": "KLaS4", "space_group": "P4/nbm", "property": "refractive index and optical absorption", "method": {"name": "r²SCAN+rVV10 by independent particles, moved to HSE06's gap, without excitons, local fields, phonons or spin–orbit coupling", "program": "dft", "known_error": "In our tests on 54 crystals with direct gaps over 1.2 eV, it missed the refractive index measured below the gap by 3% on average, while Abbe numbers were about a quarter too high, and absorption near the edge was often only half the measured."}, "notes": ["Local fields, which are strong in a molecule or a molecular ion, would lower the index most along its bonds, and can halve the birefringence. r²SCAN+rVV10 misplaces the f levels of La, so the transitions from or to them are unreliable.", "The onsets share the error of HSE06's gap. In our tests on 150 semiconductors to which it gave 1 to 4 eV, HSE06 missed the measured gap by 0.3 eV on average, and was up to about 1 eV too narrow in ionic ones.", "Coordinates of k are in the reciprocal axes of the conventional cell.", "The remaining notes are on the crystal's structure and ground state.", "The gap in r²SCAN+rVV10 is typically 20 to 30% too narrow, by our tests."], "caution": "Some of these results are doubtful; see the notes after them.", "structure": {"origin_choice": 2, "cell": {"a": 6.11, "c": 7.974}, "sites": [["K", "2a", 0.25, 0.25, 0], ["La", "2b", 0.25, 0.25, 0.5], ["S", "8m", 0.1284, 0.8716, 0.2817]], "relaxed_in": "r²SCAN+rVV10", "starting_structure": "a calculated one, made by putting other elements into a structure from the Materials Project or the Crystallography Open Database and relaxing it with the learned potential PET-OMat"}, "values": {"refractive_index_at_long_wavelengths": 2.29, "electronic_permittivity": 5.26, "refractive_index_at_589_nm": 2.42, "refractive_index_at_589_nm_by_polarisation": {"across c": 2.53, "along c": 2.17}, "birefringence_at_long_wavelengths": 0.306, "birefringence_at_589_nm": 0.36, "abbe_number": null, "onset_of_direct_absorption_at_1_per_μm_eV": 3.16, "onset_above_band_gap_eV": 0.88, "onset_of_direct_absorption_at_10_per_μm_eV": 3.59, "direct_absorption_at_589_nm_per_μm": 0, "efficiency_of_an_ideal_solar_cell_0.5_μm_thick_by_direct_absorption_percent": 3.1}, "ground_state": {"method": "r²SCAN+rVV10", "program": "dft", "energy_above_hull_meV_per_atom": 18, "magnetic_order": "none"}, "notes_on_the_results": {"notes": ["Every transition is moved up by 0.72 eV, which makes the least direct gap 2.75 eV, as in HSE06. The band gap in HSE06 is 2.28 eV, and without phonons nothing is absorbed between the two.", "The transition across r²SCAN+rVV10's least direct gap, at a point near k = (0.27, 0.27, 0), is weak: its Kane energy 2|p|²/m is 0.02 eV, as a mean over polarisations (0.04 across c and 0.00 along c). The first transition at that point whose mean Kane energy is 1 eV or more lies 2.21 eV higher.", "Direct absorption that is under 1 per μm, but can still matter in a thick piece, begins at the least direct gap of 2.75 eV.", "The polarisations' onsets lie close together: their spread, from where one reaches 1 per μm to where all do, is 0.02 eV.", "Up to 10 eV, the mean ε₂, smoothed by 0.1 eV, has peaks of 4.0 at 4.3 eV, 7.9 at 6.0 eV and 8.4 at 7.9 eV.", "The mean index rises by 0.1057 from 656 to 486 nm, for an Abbe number of 13.4, which doesn't count, since with phonons the crystal would absorb some of that light across its indirect gap.", "Sunlight (AM1.5G) offers 9.2 mA/cm² above the band gap of 2.28 eV, of which a film 500 nm thick on a mirror, with no reflection at its front, absorbs 1.7 by direct transitions. With only the radiative loss of a perfect absorber with that gap, a film's efficiency would be 3.1%. With so indirect a gap a real film also absorbs with a phonon's help, as silicon does, and could be far more efficient."]}, "run_times": {"this_property": ["HSE06 single point with band energies (12 atoms, 32 k-points, bands at 4 k-points): 19 s on 16 vCPUs (AMD EPYC).", "r²SCAN+rVV10 single point with independent-particle optics (12 atoms, 64 k-points, 123 bands, k·p interpolation between the k-points): 38 s on 4 vCPUs (AMD EPYC).", "r²SCAN+rVV10 single point with independent-particle optics (12 atoms, 64 k-points, 1 k-point for the optics, 46 empty bands): 14 s on 4 vCPUs (AMD EPYC).", "Together these used 8.5 vCPU-minutes."]}}